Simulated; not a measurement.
{"formula": "Ca6Sn2NF", "space_group": "Fm-3m", "property": "lattice thermal conductivity", "of": {"temperature_K": 600}, "method": {"name": "the phonons' Boltzmann equation with three-phonon, four-phonon and isotope scattering, and wave-like tunnelling between branches, on forces from r²SCAN", "program": "The DFT code, phono3py 4.13 and FourPhonon 1.3, with our own scripts for the force constants", "known_error": "In our test of r²SCAN near 300 K on 7 crystals with such strongly damped phonons, it was typically a factor of 1.4 from the measured value, and mostly too low."}, "notes": ["The crystal is taken as perfectly ordered, and any mixing of its elements on one kind of site, as in a solid solution, would usually lower the conductivity, and greatly if their masses differ widely.", "The conductivity is a mean over directions, for the perfect lattice as it is at 0 K, whether or not that survives to this temperature.", "The force constants were fitted to the forces in 52 randomly displaced supercells, with Born charges found by perturbation theory with r²SCAN.", "The strongest bonds set the cubic forces' share, which says little of a loosely held atom.", "The carriers' medians are weighted by the heat that each mode carries, and that of the free path needn't be the product of the other two. These medians follow whichever modes still carry the heat, so more scattering can raise them.", "Branches are counted from the lowest at each wavevector.", "The phonons' mesh has 729 wavevectors, and a listed mode's share of the heat is that of all its equivalent wavevectors together. The modes nearest Γ also stand for the longer waves that the mesh misses, so their shares, and those of the lowest frequencies, depend on the mesh. The four-phonon rates are sampled at random, so the lifetime and share of a mode that is scattered mostly that way can be far off.", "Tunnelling between branches is in the conductivity, and is left out of the shares of the heat and of the medians.", "Wavevectors q are in the reciprocal axes of the conventional cell.", "The values leave out spin–orbit coupling.", "The remaining notes are on the crystal's structure and ground state.", "With spin–orbit coupling a gap in r²SCAN is usually too narrow, so it needn't be nearer the real one than the gap without."], "caution": "Some of these results are doubtful; see the notes after them.", "structure": {"cell": {"a": 9.78}, "sites": [["Ca", "24e", 0.241, 0, 0], ["Sn", "8c", 0.25, 0.25, 0.25], ["N", "4a", 0, 0, 0], ["F", "4b", 0.5, 0.5, 0.5]], "relaxed_in": "r²SCAN", "starting_structure": "a calculated one from the Materials Project"}, "values": {"conductivity_W_per_m_K": 1.7, "isotopically_pure_conductivity_W_per_m_K": 1.7, "conductivity_in_100_nm_grains_W_per_m_K": 1.5, "frequency_below_which_heat_is_carried_in_100_nm_grains_cm-1": {"50%": 67, "90%": 150}, "percent_of_heat_by_the_lowest_three_branches_in_100_nm_grains": 56, "lattice_thermal_diffusivity_mm2_per_s": 0.98, "isochoric_heat_capacity_MJ_per_m3_K": 1.73, "heat_carriers": {"median_free_path_nm": 8.7, "median_speed_km_per_s": 2.5, "median_lifetime_ps": 3.8, "percent_of_heat_capacity_that_carries_half_the_heat": 1.8}, "frequency_below_which_heat_is_carried_cm-1": {"50%": 63, "90%": 142}, "percent_of_heat_by_frequency_cm-1": {"0 to 25": 5, "25 to 50": 25, "50 to 75": 32, "75 to 100": 14, "100 to 125": 9, "125 to 150": 6, "150 to 175": 2, "175 to 200": 1, "200 to 225": 3, "over 225": 3}, "percent_of_heat_by_branch": {"1": 19, "2": 25, "3": 16, "4": 8, "5": 4, "6": 3, "7 to 30": 24}, "modes_that_carry_the_most_heat": [{"branch": 3, "at": "q = (1/9, 1/9, 1/9)", "equivalent_wavevectors": 8, "frequency_cm-1": 36, "speed_km_per_s": 5.2, "lifetime_ps": 9.9, "percent_of_heat": 6.7}, {"branch": 4, "at": "q = (1/3, 1/9, 1/9)", "equivalent_wavevectors": 24, "frequency_cm-1": 63, "speed_km_per_s": 4.1, "lifetime_ps": 4.5, "percent_of_heat": 4.1}, {"branch": 3, "at": "q = (2/9, 2/9, 0)", "equivalent_wavevectors": 12, "frequency_cm-1": 55, "speed_km_per_s": 4.5, "lifetime_ps": 6.2, "percent_of_heat": 3.6}, {"branch": 2, "at": "q = (1/3, 1/9, 1/9)", "equivalent_wavevectors": 24, "frequency_cm-1": 42, "speed_km_per_s": 3.0, "lifetime_ps": 6.3, "percent_of_heat": 2.9}, {"branch": 2, "at": "q = (1/9, 1/9, 1/9)", "equivalent_wavevectors": 8, "frequency_cm-1": 22, "speed_km_per_s": 3.2, "lifetime_ps": 10, "percent_of_heat": 2.6}, {"branch": 1, "at": "q = (1/9, 1/9, 1/9)", "equivalent_wavevectors": 8, "frequency_cm-1": 22, "speed_km_per_s": 3.2, "lifetime_ps": 10, "percent_of_heat": 2.6}, {"branch": 2, "at": "q = (2/9, 2/9, 0)", "equivalent_wavevectors": 12, "frequency_cm-1": 37, "speed_km_per_s": 3.2, "lifetime_ps": 8.5, "percent_of_heat": 2.5}, {"branch": 1, "at": "q = (2/9, 0, 0)", "equivalent_wavevectors": 6, "frequency_cm-1": 26, "speed_km_per_s": 3.4, "lifetime_ps": 12, "percent_of_heat": 2.3}], "heat_capacity_weighted_anharmonic_linewidth_percent_of_frequency": 7.5, "that_linewidth_without_four_phonon_scattering_percent": 3.0, "cubic_forces_at_classical_thermal_displacements_percent_of_harmonic": 22, "four_phonon_percent_of_heat_carrying_phonons_scattering": 23, "tunnelling_percent_of_conductivity": 18}, "ground_state": {"method": "r²SCAN", "program": "dft", "energy_above_hull_meV_per_atom": 0, "magnetic_order": "none"}, "notes_on_the_results": {"notes": ["The conductivity would be 32% higher without four-phonon scattering, and 1% higher in the relaxation-time approximation.", "Our own correction for the longest sound waves, which phono3py's mesh samples poorly, gives 8% of the conductivity.", "The grains' walls are taken to scatter every phonon. The conductivity in grains includes 0.31 W/(m K) of tunnelling, which was calculated again with the walls' scattering added to the modes' widths.", "Tunnelling isn't calculated again for the mean values without four-phonon scattering and with one isotope of each element, but is held at 0.31 W/(m K).", "By the fitted force constants, the lowest optical mode at Γ is 54 cm⁻¹, with 100% of its kinetic energy on Ca; and the lowest mode of the waves that double the cell, at X, is 58 cm⁻¹, moving the atoms mostly across the wavevector, with 100% of its kinetic energy on Ca. A mode can be low because its atoms are heavy, so these shares needn't show which atom is held most loosely.", "At 600 K its phonons are strongly damped. Heat then also shifts their frequencies, which is left out, and can change the value by a third or more.", "A separate calculation of its harmonic spectrum, by frozen waves, found no imaginary mode at its own wavevectors.", "The remaining notes are on the crystal's structure and ground state.", "In r²SCAN, a gap as narrow as this crystal's is often half the real one, or less."]}, "run_times": {"this_property": ["Drawing of randomly displaced supercells: 1 s on 4 vCPUs (AMD EPYC).", "r²SCAN single point, 41 runs: from 27 s (30 atoms, 24 k-points) to 3.7 min (40 atoms, 32 k-points) on 4 vCPUs, summing to 56 min.", "r²SCAN single point (30 atoms, 50 k-points): 4 s on one H100 GPU.", "r²SCAN single point, 14 runs: from 10 s (30 atoms, 24 k-points) to 43 s (50 atoms, 16 k-points) on 16 vCPUs (AMD EPYC), summing to 5.6 min.", "r²SCAN DFPT permittivity and Born charges with their ground state (10 atoms, 6×6×6 k-mesh, 13×13×13 k-mesh for the density and further k-points of its own for the field's response): 2.4 min on 4 vCPUs (Intel Xeon 6975P-C).", "phono3py and FourPhonon, phonon Boltzmann transport with three-phonon scattering and randomly sampled four-phonon processes, after a fit of force constants to given forces (10 atoms, 729 three-phonon q-points): 52 s on 16 vCPUs (AMD EPYC).", "Together these used 5.6 vCPU-hours and 4 s of an H100."]}}